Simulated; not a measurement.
{"formula": "Hf3Co8Ni", "space_group": "R3m", "property": "Bader charges", "method": {"name": "r²SCAN, with Bader's analysis of the density", "program": "our DFT code", "known_error": "In our tests on over 100 crystals, our DFT code's and VASP's mean charges of an element differed by 0.01 e in the median, and by about 0.3 e at most, in perchlorates, where our DFT code's match a calculation with all the electrons."}, "notes": ["Sites are numbered by element in the order of the structure's list, and are given only where an element's atoms differ by 0.05 e or more.", "A Bader charge is not an oxidation state: in a salt it's usually smaller, and in an alloy it also counts how the atoms share the space.", "Our own script averages the atoms' charges, and gives any maximum of the density on a bond between two like atoms of a non-metal or metalloid to those atoms.", "Electrons between the atoms, as in an electride, count as an atom's unless the density has a maximum there.", "The values leave out spin–orbit coupling.", "The remaining notes are on the crystal's structure and ground state.", "r²SCAN puts the magnetic metals Cr, Fe and Co too low in energy beside many of their compounds, so one that has been made can seem unstable, most of all where that element is among its competing phases.", "r²SCAN can give a metal moments that are too large, or that the real one lacks, and can choose the wrong order."], "values": {"mean_charges_e": {"Hf": 1.51, "Co": -0.52, "Ni": -0.34}, "charges_of_unlike_sites_e": {"Hf1": 1.59, "Hf2": 1.46, "Hf3": 1.48, "Co1": -0.35, "Co2": -0.64, "Co3": -0.54, "Co4": -0.53}, "mean_basin_volumes_Å3": {"Hf": 13.2, "Co": 12.9, "Ni": 13.7}}, "structure": {"cell": {"a": 4.813, "c": 23.417}, "sites": [["Hf", "3a", 0, 0, 0], ["Hf", "3a", 0, 0, 0.1301], ["Hf", "3a", 0, 0, 0.5165], ["Co", "3a", 0, 0, 0.3196], ["Co", "3a", 0, 0, 0.8185], ["Co", "9b", 0.1672, 0.8328, 0.4012], ["Co", "9b", 0.1694, 0.8306, 0.903], ["Ni", "3a", 0, 0, 0.6352]], "relaxed_in": "r²SCAN", "starting_structure": "a calculated one from the Alexandria database"}, "ground_state": {"method": "r²SCAN", "program": "our DFT code", "energy_above_hull_meV_per_atom": 57, "magnetic_order": "ferromagnetic"}, "run_times": {"this_property": ["Our DFT code, r²SCAN single point with Bader charges (12 atoms, 784 k-points, spin-polarised): 86 s on 16 vCPUs (AMD EPYC)."]}}